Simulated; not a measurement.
{"formula": "Na3Cd2NpS6", "space_group": "C2/m", "property": "refractive index and optical absorption", "method": {"name": "r²SCAN by independent particles, moved to HSE06's gap, without excitons, local fields, phonons or spin–orbit coupling", "program": "dft", "known_error": "We have no test on magnets, and in our tests on 54 other crystals with direct gaps over 1.2 eV, it missed the refractive index measured below the gap by 3% on average."}, "notes": ["In a magnet one shift for all transitions is crude, and those within an ion's own shell, which colour many such crystals, are missing. With Np, spin–orbit coupling could lower the edge by anything from almost nothing to about 1.2 eV, and no value from this spectrum is corrected for that. If p, d or f levels of Np form a band edge, spin–orbit coupling mixes them, which can brighten a weak or forbidden transition, though not one that parity forbids, and can shrink the spread between polarisations. r²SCAN misplaces the f levels of Np, so the transitions from or to them are unreliable.", "Spin–orbit coupling, which is left out, splits a partly filled f shell, and may change the gap and this spectrum markedly.", "The onsets share the error of HSE06's gap. We have no test on such magnets, and in our tests on four magnetic dioxides of actinides HSE06 missed the measured gap by 0.3 eV on average.", "The remaining notes are on the crystal's structure and ground state.", "A partly filled 5f shell has several states in r²SCAN, and a calculation can end in one that is up to 0.1 eV per atom above the lowest, with another gap and another ranking of the magnetic orders.", "The ground state's moments on neptunium are the spins alone, without the orbital moments that spin–orbit coupling brings. The real moments on neptunium, and their order, may be quite different, or they may vanish.", "r²SCAN puts the filled 5f levels of neptunium too high and the empty ones too low, so the real gap may be much wider than r²SCAN's.", "With spin–orbit coupling a gap in r²SCAN is usually too narrow, so it needn't be nearer the real one than the gap without.", "r²SCAN can choose the wrong magnetic order, or give one to a crystal that really has none."], "values": {"refractive_index_at_long_wavelengths": 2.5, "electronic_permittivity": 6.24, "refractive_index_at_589_nm": 2.88, "refractive_index_at_589_nm_by_polarisation": {"nearly perpendicular to the ab plane": 2.48, "at 8° from a": 2.92, "along b": 3.22}, "birefringence_at_long_wavelengths": 0.2, "birefringence_at_589_nm": 0.742, "abbe_number": null, "onset_of_direct_absorption_at_1_per_μm_eV": 1.7, "onset_above_band_gap_eV": 0.15, "onset_of_direct_absorption_at_10_per_μm_eV": 1.96, "direct_absorption_at_589_nm_per_μm": 13, "efficiency_of_an_ideal_solar_cell_0.5_μm_thick_by_direct_absorption_percent": 26.3}, "structure": {"cell": {"a": 6.687, "b": 11.59, "c": 7.047, "beta": 108.43}, "sites": [["Na", "2a", 0, 0, 0], ["Na", "4g", 0, 0.3296, 0], ["Cd", "4h", 0, 0.1665, 0.5], ["Np", "2d", 0, 0.5, 0.5], ["S", "4i", 0.2545, 0, 0.7276], ["S", "8j", 0.2376, 0.3387, 0.729]], "relaxed_in": "r²SCAN", "starting_structure": "a calculated one from the Alexandria database"}, "ground_state": {"method": "r²SCAN", "program": "dft", "energy_above_hull_meV_per_atom": 47, "magnetic_order": "antiferromagnetic"}, "notes_on_the_results": {"notes": ["Every transition is moved up by 0.68 eV, which makes the least direct gap 1.61 eV, as in HSE06. The band gap in HSE06 is 1.55 eV, and without phonons nothing is absorbed between the two.", "The transition across r²SCAN's least direct gap is forbidden or nearly so: its Kane energy 2|p|²/m is under 0.01 eV. The first transition at that point whose mean Kane energy is 1 eV or more lies 2.17 eV higher.", "Some polarisation reaches 1 per μm at 1.67 eV, and at 1.78 eV all of them do, a spread of 0.12 eV. The first polarisation lies along b and the last along b, 0° apart.", "Up to 9 eV, the mean ε₂, smoothed by 0.1 eV, has 5 peaks, of which the lowest in energy and the most prominent are 3.5 at 2.2 eV, 4.3 at 4.0 eV, 6.1 at 5.7 eV and 7.2 at 6.9 eV.", "Light of 589 nm lies above the direct gap, so the index there is the real part of a complex one, which we haven't tested and which can change fast with the wavelength. The mean index doesn't rise from 656 nm to 486, where it is 3.11 and 2.58, so it has no Abbe number.", "Sunlight (AM1.5G) offers 27.2 mA/cm² above the band gap of 1.55 eV, of which a film 500 nm thick on a mirror, with no reflection at its front, absorbs 22.8 by direct transitions. With only the radiative loss of a perfect absorber with that gap, a film's efficiency would be 26.3%."]}, "run_times": {"this_property": ["HSE06 single point with band energies (24 atoms, 20 k-points, bands at 10 k-points, spin-polarised): 22 min on 16 vCPUs (Intel Xeon).", "HSE06 single point with band energies (24 atoms, 20 k-points, bands at 10 k-points, spin-polarised): 25 min on 32 vCPUs (Intel Xeon).", "PBEsol+U single point, 2 runs (24 atoms, 6 k-points, spin-polarised): 28 to 40 s each on 4 vCPUs (Intel Xeon).", "PBEsol+U search for the lowest filling of the orbitals (24 atoms, 6 k-points, spin-polarised, light settings): 11 min on 4 vCPUs (Intel Xeon).", "r²SCAN single point with independent-particle optics, 2 runs (24 atoms, 80 k-points, spin-polarised): 1.8 min (1 k-point for the optics, 59 empty bands) and 30 min (122 empty bands, k·p interpolation between the k-points) on 16 vCPUs (Intel Xeon).", "Together these used 29 vCPU-hours."]}}